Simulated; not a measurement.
{"property": "capture of carriers at a defect's level", "host": "Hf₀.₅Zr₀.₅O₂ in hafnia's polar orthorhombic form, with Hf and Zr in alternate (001) planes", "formula": "HfZrO4", "space_group": "Pc", "defect": "Y on a site of Zr next to a vacancy of O", "symbol": "Y_Zr–v_O", "level": "(-2/-3)", "lies_on": "site 1 of O's 4 kinds (1 Hf and 2 Zr at a mean 2.11 Å in the crystal)", "series": ["Capture at the levels of Y_Zr–v_O in Hf₀.₅Zr₀.₅O₂ in hafnia's polar orthorhombic form, with Hf and Zr in alternate (001) planes", "Capture at the (-2/-3) level of Y_Zr in Hf₀.₅Zr₀.₅O₂ in hafnia's polar orthorhombic form, with Hf and Zr in alternate (001) planes, alone and with a neighbouring defect", "Capture at the (-2/-3) level of v_O in Hf₀.₅Zr₀.₅O₂ in hafnia's polar orthorhombic form, with Hf and Zr in alternate (001) planes, alone and with a neighbouring defect"], "method": "Every value is calculated by DFT, and not measured, in our plane-wave PAW DFT code. Each is under its method's name: the screened hybrid HSE06; DD-r²SCAN, which is r²SCAN with a share of 1/ε∞ = 0.205 of unscreened exact exchange; the middle-range hybrid HISS; or plain r²SCAN, whose gap is too narrow. The cell has 144 sites, on r²SCAN's lattice, with one mean-value k-point and smooth cutoffs centred on 510 eV (HSE06 and HISS) and 540 eV (DD-r²SCAN and r²SCAN). Each charge's start came from a search of many sites, shapes and spins in r²SCAN and HSE06, on an earlier build. HSE06 relaxed those starts. To find two states that a downhill path joins, one charge's structure is then given the other charge and relaxed. Each method relaxed both states at those spins, and followed each along the line through the minima, with closed shells kept unpolarised. Lower electronic states were searched for at both minima's structures, and not at the other points. The points take a looser SCF tolerance than the default, which moved a test's energy by under 0.2 meV. Where the carrier leaves its orbital on the defect, the difference of the two curves is extended as a straight line. Levels have Kumagai and Oba's correction (Phys. Rev. B 89, 195205), and count from that method's own band edges. The ions beyond the cell are added, as a second vibration that a point charge displaces, to the relaxation energies, Huang–Rhys factors, light, barriers and cross-sections. Cross-sections follow Alkauskas, Yan and Van de Walle (Phys. Rev. B 90, 075202), on each method's anharmonic curves. All take HSE06's electron–phonon coupling with the bands within 26 meV of the edge, uncorrected for the cell's charge, and a point charge's Sommerfeld factor at HSE06's harmonic mean mass. That analysis is by our own code. There is no spin–orbit coupling, dispersion term, vibrational entropy or narrowing of the gap by vibrations.", "lab_check": {"result": "This kind missed most of the marks that were set before it was compared with measurements. Only its levels passed. The figures are HSE06's, mostly for Si, Ge and GaN, and no gate oxide or silicon nitride was checked.", "levels": "Passed in HSE06 and DD-r²SCAN, and missed in the other two. 55 of 57 were found, and missed by 0.13 eV on average (10% of the gap), and by up to 0.67. DD-r²SCAN's missed by 0.13, HISS's by 0.18 and r²SCAN's by 0.28. Differences within a host missed by 0.14 eV, which is 90% of their mean size, though those over 0.2 eV had the right sign in 93% of pairs. The only three in oxides (Ga₂O₃ and ZnO) were all about 0.4 eV too shallow (34 to 71% of their depth). HSE06's gaps of GaN and AlN are 8% too narrow, and the other hybrids' 5 to 16% too wide. Oxides' gaps may be further off.", "relaxation_energies": "Missed. 20 were too large by 0.17 eV on average (53% of the measured mean), as an offset and not a factor, and the other hybrids' were larger still. In GaN about 0.07 eV of that comes from how the measured ones are defined. Changes within a host were good to 28%, and those over 0.1 eV had the right sign in 96% of pairs. Ten phonon energies were 37% too low, largely as they leave out the ions beyond the cell.", "light": "Missed. All 16 energies were too low, by 0.45 eV on average (17%; DD-r²SCAN's missed by 12% and HISS's by 11%) and by up to 1.3 in ZnO, though changes over 0.2 eV within a host all had the right sign. Ten widths in GaN were within 11% on average, but their order was unreliable.", "cross_sections": "Missed badly. 30 of 44 got a value. The 16 that release under three times their relaxation energy were off by a median factor of 10, and by up to 10⁵. The other 14 were off by a median factor of about 6,000, and by up to 10¹⁰ or more, nearly all too low, as were all 7 at attractive centres.", "barriers": "Missed. The cross-sections' own had a value for only 11, which missed by 0.02 eV on average, or as much as their size. Of the 16 classical barriers on the curves, 8 were under 0.1 eV, and the rest were 0.12 to 2.3 eV. So a high barrier or a small cross-section here doesn't show that the real capture is slow."}, "known_error": "A random sample, of 69 levels of 25 defects, was repeated in HSE06 in a cell about twice as large, at one k-point. In gaps over 2 eV the levels moved by 0.3% of the gap on average, the relaxation energies by 1.5% of their mean and the barriers by 5% of theirs. In narrower gaps those were 1.3%, 7% and 27%, the last mostly in a few cases. Cross-sections typically moved under twofold, but at worst by over 10⁵ (in Ge). By the later, fuller set of those repeats, about one in nine distances between the minima, and one in seven Huang–Rhys factors, moved by 10% or more. Searching 26 crossings in all coordinates changed their barriers by about 20% of their mean, and lowered 5 by over 0.1 eV. In a small cell, VASP's HSE06 repeated 172 sums of the two relaxation energies to 0.3% of their mean in the wider gaps, and to 0.5% in the narrower. In one more it ended in another electronic state, and was 55% higher. A barrier that rests on an extended curve is rough. Searching 61 defects again, with three times the random moves, found a lower state at 7 of their 183 stable charges (4%).", "definitions": "Q is the mass-weighted distance along the straight line from the higher charge's minimum (x = 0) to the lower's (x = 1). A charge's relaxation energy is its energy at the other's structure above its own minimum. Its phonon energy is from the cell's curvature along Q about that minimum, and its Huang–Rhys factor counts the phonons in its relaxation. A barrier on the curves is the least classical energy at which the two states meet, with the carrier at its band's edge. Tunnelling or a crossing off the line can make a real activation energy far lower, and a repulsive centre's field adds to it. Marcus's is (released − λ)²/4λ, for the mean relaxation energy λ, where the two are within twofold. A capture is inverted if it releases more than the final charge's relaxation energy. Light's energies are vertical ones, between the level and that band's edge. They're given where they lie in the gap and both charges keep the carrier on the defect, and don't show that it glows. A width is at half height, for a Gaussian. It takes one vibration along the line for all those in the cell, and so is narrower than they would give wherever soft and stiff ones both take part. A cross-section is for direct capture by many phonons alone, into one final structure, and is the coefficient over √(3kT/m), with the density-of-states mass. It leaves out capture through excited or hydrogen-like states, other vibrations, Auger capture and light, so a real one can be far larger. The carrier is taken to be in its band, though many oxides trap holes by themselves. A host's atom between the sites, with an empty site beside it, has sometimes just swung aside by about 1 Å, with its bonds whole. A small v is a vacancy.", "notes_with_values_in_HSE06_unless_they_name_another_method": ["In this host HSE06 traps a hole with no defect, about 0.35 eV from its band's edge. So a defect binds one only by as much as its level is deeper than that.", "Some of these results are doubtful; see the notes after them."], "band_gap_eV": {"HSE06": 5.62, "DD-r²SCAN": 6.33, "HISS": 6.49, "r²SCAN": 4.47}, "level_above_valence_band_eV": {"HSE06": 5.24, "DD-r²SCAN": 5.7, "HISS": 6.03, "r²SCAN": 4.43}, "distance_between_the_minima_u½Å": {"HSE06": 3.86, "DD-r²SCAN": 4.12, "HISS": 4.12, "r²SCAN": 3.92}, "longest_move_of_an_atom_Å": {"HSE06": 0.33, "DD-r²SCAN": 0.37, "HISS": 0.37, "r²SCAN": 0.35}, "part_of_each_relaxation_energy_from_ions_beyond_the_cell_eV": 0.29, "states": [{"charge": -2, "net_spin_μB": 1, "structure_in_HSE06": "One Y lies on a 7-fold site of Zr, with 7 O at 2.23 to 3.05 Å. A 3-fold site of O is empty, 1.91 Å from the Y.", "relaxation_energy_eV": {"HSE06": 0.91, "DD-r²SCAN": 0.95, "HISS": 1.0, "r²SCAN": 0.85}, "phonon_energy_meV": {"HSE06": 19, "DD-r²SCAN": 19, "HISS": 20, "r²SCAN": 18}, "Huang_Rhys_factor": {"HSE06": 36.0, "DD-r²SCAN": 38.0, "HISS": 40.0, "r²SCAN": 34.0}}, {"charge": -3, "net_spin_μB": 0, "structure_in_HSE06": "One Y lies on a 7-fold site of Zr, with 7 O at 2.23 to 3.03 Å. A 3-fold site of O is empty, 1.91 Å from the Y. Of the host's other atoms, these have drawn together: O–Zr from 3.23 to 2.71 Å.", "relaxation_energy_eV": {"HSE06": 0.76, "DD-r²SCAN": 0.8, "HISS": 0.86, "r²SCAN": 0.64}, "phonon_energy_meV": {"HSE06": 20, "DD-r²SCAN": 20, "HISS": 21, "r²SCAN": 18}, "Huang_Rhys_factor": {"HSE06": 27.0, "DD-r²SCAN": 29.0, "HISS": 31.0, "r²SCAN": 23.0}}], "electron_capture": {"reaction": "Y_Zr–v_O(-2) + e⁻ → Y_Zr–v_O(-3)", "centre": "repulsive", "energy_released_eV": {"HSE06": 0.38, "DD-r²SCAN": 0.63, "HISS": 0.47, "r²SCAN": 0.04}, "barrier_on_the_curves_eV": {"HSE06": 0.06, "DD-r²SCAN": 0.01, "HISS": 0.06}, "Marcus's_barrier_eV": {"HSE06": 0.06, "DD-r²SCAN": 0.02, "HISS": 0.06, "r²SCAN": 0.17}, "absorbed_light_that_frees_the_carrier_eV": {"HSE06": 1.29, "DD-r²SCAN": 1.57, "HISS": 1.46, "r²SCAN": 0.88}, "direct_multiphonon_cross_section_at_300_K_cm²": {"HSE06": 1.5e-18, "DD-r²SCAN": 1.1e-17, "HISS": 1.7e-18, "r²SCAN": 1.1e-20}, "its_range_among_the_hybrids_in_decades": 0.9, "in_HSE06": {"coupling_eV_per_u½Å": 0.025, "coupling_taken_at": "Y_Zr–v_O(-3)", "Sommerfeld_factor_at_300_K": 0.0004, "coefficient_at_300_K_cm³_per_s": 1.3e-11, "cross_section_cm²": {"150 K": 7.9e-20, "450 K": 5.9e-18}, "its_activation_energy_near_300_K_eV": 0.1}}, "hole_capture": {"reaction": "Y_Zr–v_O(-3) + h⁺ → Y_Zr–v_O(-2)", "centre": "attractive", "energy_released_eV": {"HSE06": 5.24, "DD-r²SCAN": 5.7, "HISS": 6.03, "r²SCAN": 4.43}, "barrier_rests_on_an_extended_curve_in": "r²SCAN", "barrier_on_the_curves_eV": {"HSE06": "over 2.5", "DD-r²SCAN": "over 2.5", "HISS": "over 2.5", "r²SCAN": "over 2.5"}, "Marcus's_barrier_eV": {"HSE06": "over 2.5", "DD-r²SCAN": "over 2.5", "HISS": "over 2.5", "r²SCAN": "over 2.5"}, "emitted_light_eV": {"HSE06": 4.33, "DD-r²SCAN": 4.76, "HISS": 5.03, "r²SCAN": 3.59}, "its_width_at_0_K_eV": {"HSE06": 0.44, "DD-r²SCAN": 0.44, "HISS": 0.45, "r²SCAN": 0.43}, "doubts_on_the_cross_section": "In HSE06 the capture releases over three times its relaxation energy, where one vibration gives far too little, and other routes usually take over. An attractive centre often captures much faster through its hydrogen-like states.", "direct_multiphonon_cross_section_at_300_K_cm²": {"HSE06": "under 1e-24", "DD-r²SCAN": "under 1e-24", "HISS": "under 1e-24", "r²SCAN": "under 1e-24"}, "in_HSE06": {"coupling_eV_per_u½Å": 0.012, "coupling_taken_at": "Y_Zr–v_O(-2)", "Sommerfeld_factor_at_300_K": 27.0}}, "agreement_between_methods": {"the_level_lies": {"in the gap's upper half": "HSE06, DD-r²SCAN, HISS and r²SCAN"}, "the_lower_barrier_on_the_curves_is": {"the electron's": "HSE06, DD-r²SCAN, HISS and r²SCAN"}, "the_electron's_capture_is": {"not inverted": "HSE06, DD-r²SCAN, HISS and r²SCAN"}, "the_hole's_capture_is": {"inverted": "HSE06, DD-r²SCAN, HISS and r²SCAN"}, "range_of_λ_among_the_hybrids_as_percent_of_its_mean": 10}, "atoms_in_HSE06": {"orbital_that_takes_the_carrier": "By Löwdin's projections at x = 0.5 and one k-point, which can make like atoms differ, it has 31% on Zr1 (mostly d), 11% on Hf1 (mostly d), 10% on Zr2 (mostly d), 9% on Hf3 (mostly d), 6% on Y1 (mostly d) and 6% on Hf2 (mostly d), and 5% on the half of the atoms that is furthest from the defect.", "bonds_and_near_distances_that_change_most_Å_from_-2_to_-3": ["O9–Zr3 3.114 → 2.711", "O11–Hf1 2.378 → 2.635", "Hf1–Zr1 3.299 → 3.119", "O12–Hf2 2.194 → 2.345", "O10–Hf2 2.318 → 2.454", "Hf1–Y1 3.613 → 3.524", "Zr2–O7 2.216 → 2.140", "O9–Hf1 2.123 → 2.180"], "shortest_distances_between_a_vacancy's_neighbours_Å": ["Hf–Zr 3.30 → 3.12 (3.42 in the perfect crystal)", "Zr–Y 3.53 → 3.53 (3.76 in the perfect crystal)", "Hf–Y 3.61 → 3.52 (3.72 in the perfect crystal)"], "columns": "atom | place at x = 0, in Å from the defect's middle | move to x = 1, in Å | moments at x = 0 and 1, in μB | Bader charges likewise", "nearest_atoms": ["Y1 | -0.38 0.79 0.36 | 0.00 -0.01 0.02 | 0.04 0.00 | 2.12 2.12", "Zr1 | 2.05 -1.77 0.36 | -0.01 0.00 -0.04 | 0.38 0.00 | 2.05 1.88", "Hf1 | -0.06 -1.75 -2.18 | 0.11 0.06 0.10 | 0.05 0.00 | 2.02 1.76", "O1 | 0.99 1.97 1.68 | 0.00 0.01 0.00 | 0.00 0.00 | -1.40 -1.40", "O2 | -2.27 -0.15 -0.43 | -0.01 0.02 0.03 | 0.00 0.00 | -1.39 -1.39", "O3 | -1.08 -0.12 2.31 | 0.00 0.01 0.02 | 0.01 0.00 | -1.40 -1.40", "O4 | -1.56 2.32 -0.95 | 0.00 0.00 0.00 | 0.00 0.00 | -1.41 -1.41", "O5 | 1.18 2.00 -0.93 | -0.01 -0.01 0.00 | 0.01 0.00 | -1.41 -1.41", "O6 | -1.73 2.30 1.66 | 0.00 0.00 -0.01 | 0.00 0.00 | -1.39 -1.39", "O7 | 1.09 -3.17 -0.94 | -0.01 -0.09 0.02 | 0.02 0.00 | -1.43 -1.43", "O8 | 3.00 -0.04 -0.30 | 0.02 0.03 0.11 | 0.02 0.00 | -1.40 -1.40", "O9 | 1.60 -0.75 -3.04 | -0.13 0.17 -0.25 | 0.03 0.00 | -1.41 -1.40", "Hf2 | 2.46 0.85 -2.11 | -0.04 -0.12 0.08 | 0.05 0.00 | 2.72 2.60", "Hf3 | -0.12 -1.80 2.86 | 0.01 0.00 -0.02 | 0.10 0.00 | 2.69 2.68", "Zr2 | -0.47 -4.08 0.35 | 0.00 0.06 -0.01 | 0.08 0.00 | 2.69 2.64", "O10 | 0.88 1.92 -3.44 | -0.03 0.07 -0.01 | 0.00 0.00 | -1.39 -1.38", "O11 | -1.74 -2.81 -3.49 | -0.05 -0.06 -0.06 | 0.00 0.00 | -1.39 -1.37", "Zr3 | -0.44 0.90 -4.71 | 0.05 -0.05 0.06 | 0.00 0.00 | 2.73 2.73", "O12 | 3.52 2.25 -3.43 | 0.01 0.00 -0.01 | 0.00 0.00 | -1.40 -1.40"]}, "curves_in_HSE06": {"columns": "x | Q in u½Å | the cell's energy in eV above its own minimum, of Y_Zr–v_O(-2) | of Y_Zr–v_O(-3). Brackets mark a point that the curve leaves out, as one charge's electrons are changing their state there or before it, and a dash one that wasn't obtained.", "points": ["-1.63 | -6.28 | 2.507 | –", "-1.25 | -4.84 | 1.430 | –", "-0.88 | -3.40 | 0.642 | (1.423)", "-0.47 | -1.83 | 0.166 | (0.907)", "0.00 | 0.00 | 0.000 | 0.477", "0.25 | 0.97 | 0.040 | 0.296", "0.50 | 1.93 | 0.155 | 0.146", "0.75 | 2.90 | 0.347 | 0.041", "1.00 | 3.86 | 0.623 | 0.000", "1.48 | 5.71 | 1.431 | 0.187", "1.84 | 7.09 | 2.328 | 0.630", "2.21 | 8.52 | 3.575 | 1.426", "2.57 | 9.94 | 5.213 | 2.633"]}, "host_crystal": {"primitive_cell_Å": ["0.0000 5.0511 0.0000", "-0.0077 0.0000 5.0781", "5.2654 0.0000 -0.0080"], "supercell_matrix": [[-2, 1, -1], [1, -2, -1], [-1, -2, 1]], "nearest_image_Å": 12.5, "means_over_directions_in_r²SCAN": {"optical_permittivity": 4.88, "static_permittivity": 23.6, "mean_longitudinal_optical_phonon_meV": 83}, "masses_of_one_band_and_valley_in_HSE06": {"electron": {"density_of_states": 1.8, "harmonic_mean": 1.8}, "hole": {"density_of_states": 2.5, "harmonic_mean": 1.7}}}, "notes_on_the_results": {"notes_with_values_in_HSE06_unless_they_name_another_method": ["Y_Zr–v_O(-2) is never the lowest charge (a negative U), by at least 0.05 eV: -1 and -3 are equal at 5.29 eV from the valence band's edge, though their lowest states and its own aren't all on one kind of site.", "In the search for starts this pair at -2 and -3 lay above its separated parts at every Fermi level, so there it isn't bound, and would last only while they can't move."]}, "run_times": ["HSE06 relaxation and search for lower electronic states in our DFT code, 3 runs (143 atoms): 35 to 37 s each on one H100.", "HSE06 in our DFT code: both charges' relaxations, the points of both curves, and the searches for lower electronic states (143 atoms): 240 s on one H100.", "HSE06 relaxation of the perfect supercell, and band edges in the primitive cell, in our DFT code (144 atoms): 24 s on one H200.", "HSE06 electron–phonon couplings with the band edges in our DFT code (143 atoms): 139 s on one H100.", "DD-r²SCAN in our DFT code: both charges' relaxations, the points of both curves, and the searches for lower electronic states (143 atoms): 390 s on one H100.", "DD-r²SCAN relaxation of the perfect supercell, and band edges in the primitive cell, in our DFT code (144 atoms): 24 s on one H200.", "HISS in our DFT code: both charges' relaxations, the points of both curves, and the searches for lower electronic states (143 atoms): 493 s on one H100.", "HISS relaxation of the perfect supercell, and band edges in the primitive cell, in our DFT code (144 atoms): 34 s on one H200.", "r²SCAN in our DFT code: both charges' relaxations, the points of both curves, and the searches for lower electronic states (143 atoms): 1,791 s on 32 vCPUs (AMD EPYC 9755).", "r²SCAN relaxation of the perfect supercell, and band edges in the primitive cell, in our DFT code (144 atoms): 17 s on 32 vCPUs (AMD EPYC)."]}